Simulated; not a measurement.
{"formula": "C14H12ClCuN2O4", "space_group": "C2/c", "property": "relaxed structure and formation energy", "method": {"name": "r²SCAN+rVV10", "program": "dft", "known_error": "On molecular and organic crystals with hydrogen in our tests, none with a Hubbard U, it put 14 formation energies 0.1 eV per atom below their measured enthalpies, and made volumes 5% too small, on average. Its competing phases and elements may have used any of our builds. Put on one zero, their energies agreed within 0.13 meV per atom in nine of ten, but about one magnetic run in fifty ended in another state."}, "notes": ["A learned potential took the relaxation's first steps, and DFT finished it. No distortion of lower symmetry was looked for, except any that an order of spins or orbitals brings, so the crystal may be unstable against one.", "The hull is built from a list of measured and predicted phases of these elements, in the same method. Most of those were relaxed by a learned potential and then loosely by DFT, which in a few left the potential's cell as it was.", "In our tests the cohesive energies of 22 transition metals missed by 0.4 eV per atom on average, and a compound carries its elements' errors in proportion.", "The formation energy leaves out zero-point energy, which matters with so much hydrogen.", "An organic compound can lie far above the hull and still keep, since its bonds change only over high barriers.", "The groups are judged by their atoms' distances, and leave out bonds to metals.", "A label such as H1 counts that element's sites, in the structure's order.", "The formation energy is relative to N₂ molecules, H₂ molecules, fcc Cu, graphite, O₂ molecules and Cl₂ molecules.", "Our list of phases has no other structure of this formula, so none was compared.", "r²SCAN binds monovalent Cu in halides too weakly against divalent Cu and the metal, by 0.3 to 0.5 eV for each Cu atom in our tests against measurement. So it makes the real CuCl, CuBr and CuI unstable, and halides with less Cu too stable.", "r²SCAN+rVV10 puts Cu's and Ag's filled d levels too high, so such a compound's gap is typically 0.6 to 1.1 eV too narrow, and can close."], "values": {"formation_energy_eV_per_atom": -0.262, "energy_above_hull_meV_per_atom": 253, "cohesive_energy_eV_per_atom": 5.04, "band_gap_eV": 1.05, "gap_is_direct": true, "least_direct_gap_eV": 1.05, "density_g_per_cm3": 1.86, "volume_Å3_per_atom": 9.73, "magnetic_order": "none", "covalent_groups_of_non_metals_per_formula_unit": {"C14H12N2O4": 1}, "dimensions_of_bonding": 1, "is_polar": false, "nearest_neighbours_Å": {"H–C": 1.08, "C–O": 1.21, "N–C": 1.35, "C–C": 1.38, "N–Cu": 1.92, "Cu–Cl": 2.31}, "neighbours": {"N": "2 C at 1.35 Å (118° apart) and 1 Cu at 1.92 Å", "H1, H2, H3, H4, H5 and H6": "1 C at 1.08 to 1.09 Å", "Cu": "2 N at 1.92 Å (143° apart) and 1 Cl at 2.31 Å [CuN₂Cl trigonal plane]", "C1": "2 H at 1.09 Å (108° apart), 1 O at 1.44 Å and 1 C at 1.51 Å (O–C–C 105°)", "C2 and C3": "1 H at 1.08 Å, 1 N at 1.35 Å and 1 C at 1.38 Å (N–C–C 122 to 123°)", "C4": "2 O at 1.21 and 1.34 Å (124° apart) and 1 C at 1.49 Å", "C5 and C6": "1 H at 1.08 Å and 2 C at 1.38 to 1.39 Å (C–C–C 118 to 119°)", "C7": "3 C (2 at 1.39 and 1 at 1.49 Å)", "O1": "2 C at 1.34 and 1.44 Å (115° apart)", "O2": "1 C at 1.21 Å", "Cl": "1 Cu at 2.31 Å"}, "lowest_mixture_of_other_formulas": [{"formula": "C", "share_of_atoms": 0.39}, {"formula": "(NH4)4(CO3)(HCO3)2·H2O", "space_group": "Fmm2", "share_of_atoms": 0.272, "formation_energy_eV_per_atom": -0.915, "structure_is_from": "the Materials Project"}, {"formula": "NH4Cl", "space_group": "P-43m", "share_of_atoms": 0.176, "formation_energy_eV_per_atom": -0.706, "structure_is_from": "the Materials Project"}, {"formula": "H2O", "space_group": "R-3", "share_of_atoms": 0.132, "formation_energy_eV_per_atom": -1.067, "structure_is_from": "the Materials Project"}, {"formula": "Cu", "share_of_atoms": 0.029}], "energy_above_that_mixture_meV_per_atom": 253}, "structure": {"cell": {"a": 11.123, "b": 11.442, "c": 10.784, "beta": 105.36}, "sites": [["N", "8f", 0.0996, 0.0043, 0.4138], ["H", "8f", 0.0502, 0.3965, 0.9379], ["H", "8f", 0.0532, 0.1699, 0.8766], ["H", "8f", 0.0618, 0.3859, 0.4727], ["H", "8f", 0.1516, 0.1731, 0.4691], ["H", "8f", 0.182, 0.2399, 0.0902], ["H", "8f", 0.212, 0.3827, 0.3159], ["Cu", "4e", 0, 0.0573, 0.25], ["C", "8f", 0.0237, 0.4435, 0.5336], ["C", "8f", 0.1071, 0.1096, 0.9471], ["C", "8f", 0.1629, 0.0826, 0.4998], ["C", "8f", 0.1674, 0.3899, 0.7265], ["C", "8f", 0.1787, 0.1483, 0.065], ["C", "8f", 0.237, 0.0511, 0.6196], ["C", "8f", 0.2465, 0.067, 0.1523], ["O", "8f", 0.1187, 0.4772, 0.6465], ["O", "8f", 0.1402, 0.2879, 0.7045], ["Cl", "4e", 0, 0.2589, 0.25]], "relaxed_in": "r²SCAN+rVV10", "before_relaxation": {"source": "a measured one from the Crystallography Open Database", "space_group": "C2/c", "cell": {"a": 11.474, "b": 11.582, "c": 10.965, "beta": 106.67}, "sites": [["N", "8f", 0.1001, 0.0042, 0.4153], ["H", "8f", 0.046, 0.404, 0.943], ["H", "8f", 0.059, 0.161, 0.888], ["H", "8f", 0.059, 0.387, 0.478], ["H", "8f", 0.15, 0.163, 0.474], ["H", "8f", 0.181, 0.232, 0.09], ["H", "8f", 0.219, 0.395, 0.324], ["Cu", "4e", 0, 0.0597, 0.25], ["C", "8f", 0.0225, 0.4438, 0.533], ["C", "8f", 0.1079, 0.108, 0.9499], ["C", "8f", 0.1648, 0.0805, 0.5018], ["C", "8f", 0.165, 0.3898, 0.7263], ["C", "8f", 0.1802, 0.1473, 0.066], ["C", "8f", 0.2395, 0.0488, 0.6203], ["C", "8f", 0.2486, 0.0679, 0.1525], ["O", "8f", 0.1177, 0.4756, 0.6461], ["O", "8f", 0.1381, 0.2889, 0.7044], ["Cl", "4e", 0, 0.2591, 0.25]]}}, "measured": ["Measured at an unlisted temperature: a = 11.474 Å, b = 11.582 Å, c = 10.965 Å and β = 106.67° (Robin et al., CrystEngComm, 2003; COD 7216303). The relaxed volume is 5.2% smaller. In the measured cell, the relaxed fractional coordinates put every atom but H within 0.04 Å of its measured place, and every H within 0.18 Å. A measured place of H is often rough, above all where it was found with X-rays, which hardly see H and put it too near the atom that it is bonded to."], "notes_on_the_results": {"notes": ["Its volume ends 5% smaller than in the measured structure from which it began. The calculation leaves out thermal and zero-point expansion.", "The strongest bonds, judged by their lengths, form chains, and the shortest contact between those is H–O at 2.49 Å. Between atoms other than H it is C–O at 3.14 Å.", "No moments survive from a start with parallel spins.", "The band gap is direct, at a point near k = (0.34, 0.03, 0.14). The valence bands are as high at the zone-boundary point k = (0.5, 0.5, −0.5), to within 0.01 eV. Here k is in the reciprocal axes of the conventional cell."]}, "run_times": {"relaxation_and_ground_state": ["The learned potential PET-MAD, first guess at the structure, which DFT may not use (68 atoms): 27 s on 4 vCPUs (AMD EPYC).", "r²SCAN+rVV10 single point (68 atoms, 16 k-points, spin-polarised): 14 s on 16 vCPUs (AMD EPYC).", "r²SCAN+rVV10 relaxation, 2 runs (68 atoms): 29 s (75 k-points, 2 steps) and 35 s (16 k-points, 14 steps) on 16 vCPUs (AMD EPYC).", "r²SCAN+rVV10 single point with band energies, 3 runs (68 atoms, 18 k-points): from 23 s (bands at 49 k-points) to 26 s (bands at 37 k-points) on 16 vCPUs (AMD EPYC), summing to 72 s.", "Together these used 42 vCPU-minutes."]}}